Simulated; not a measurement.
{"formula": "Cu3P4S3Br3", "space_group": "Pnma", "property": "effective masses", "method": {"name": "r²SCAN without spin–orbit coupling or phonons, as the bare bands' conductivity masses, averaged over each edge's carriers at 300 K", "program": "The DFT code and BoltzTraP2 26.3.1"}, "notes": ["A carrier's mass is the harmonic mean over directions.", "The distance to the next band is the least at one k-point, among the states within 0.1 eV of the edge.", "Coordinates of k are in the reciprocal axes of the conventional cell.", "The remaining notes are on the crystal's structure and ground state.", "r²SCAN binds monovalent Cu in halides too weakly against divalent Cu and the metal, by 0.3 to 0.5 eV for each Cu atom in our tests against measurement. So it makes the real CuCl, CuBr and CuI unstable, and halides with less Cu too stable.", "r²SCAN puts Cu's and Ag's filled d levels too high, so such a compound's gap is typically 0.6 to 1.1 eV too narrow, and can close."], "caution": "Some of these results are doubtful; see the notes after them.", "values": {"electron_mass_mₑ": 3.2, "electron_masses_by_direction_mₑ": {"along b": 2.2, "along a": 2.7, "along c": 8.5}, "electron_density_of_states_mass_mₑ": 4.8, "effective_density_of_conduction_states_at_300_K_per_cm3": 2.6e+20, "conduction_bottom_at": "near k = (0, 0, 0.33)", "distance_to_the_next_conduction_band_eV": 0.0, "hole_mass_mₑ": 1.3, "hole_masses_by_direction_mₑ": {"along a": 0.77, "along b": 1.6, "along c": 2.3}, "hole_density_of_states_mass_mₑ": 1.3, "effective_density_of_valence_states_at_300_K_per_cm3": 3.8e+19, "valence_top_at": "Γ", "distance_to_the_next_valence_band_eV": 0.06}, "structure": {"cell": {"a": 18.899, "b": 9.852, "c": 6.611}, "sites": [["Cu", "4c", 0.1335, 0.25, -0.0224], ["Cu", "8d", 0.1843, 0.0172, 0.4688], ["P", "4c", 0.0232, 0.25, 0.8982], ["P", "4c", 0.3508, 0.25, 0.5622], ["P", "8d", 0.1147, 0.6345, 0.3373], ["S", "4c", 0.4415, 0.25, 0.3818], ["S", "8d", 0.0086, 0.5856, 0.2837], ["Br", "4c", 0.1566, 0.25, 0.3414], ["Br", "8d", 0.1959, 0.0488, 0.836]], "relaxed_in": "r²SCAN", "starting_structure": "a calculated one from the Materials Project"}, "ground_state": {"method": "r²SCAN", "program": "dft", "energy_above_hull_meV_per_atom": 14, "magnetic_order": "none"}, "notes_on_the_results": {"notes": ["HSE06 puts the conduction bottom at Γ, so the electrons' masses may differ from these."], "on_the_method": {"known_error": "We have no test on bands as narrow as its electrons', whose masses depend strongly on the functional, and whose real carriers often hop as small polarons, while in our tests the holes' masses of nine semiconductors were 13% off HSE06's."}}, "run_times": {"this_property": ["r²SCAN single point with band energies, 7 runs (52 atoms, 8 k-points): from 6 s (bands at 1 k-point) to 4.4 min (bands at 320 k-points) on 16 vCPUs, summing to 12 min.", "BoltzTraP2, band interpolation and Boltzmann transport (52 atoms, 16 bands, 420 irreducible k-points): 10 s on 4 vCPUs (AMD EPYC).", "Together these used 3.3 vCPU-hours."]}}